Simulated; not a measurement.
{"formula": "InGaAs2", "space_group": "P-4m2", "property": "point defect", "of": {"defect": "As vacancy"}, "method": {"name": "HSE06 supercell at one k-point, with the atoms held where r²SCAN+rVV10 left them after a search in PBEsol, and corrected for its size", "program": "VASP 6.6.1, with our DFT code for the band gap and the permittivities, and pydefect 0.10.1 for the correction", "known_error": "Seven anion vacancies' levels were 0.5 eV from measured ones on average."}, "notes": ["A shallow level's depth isn't the hybrid's own, since the model takes its mass and permittivity from the study in r²SCAN."], "caution": "Some of these results are doubtful; see the notes after them.", "values": {"host_band_gap_eV": 0.7, "stable_charges": [1, 0], "transition_levels": [{"charges": "+1/0", "above_valence_band_eV": 0.7, "below_conduction_band_eV": 0.0, "kind": "shallow donor"}]}, "structure": {"cell": {"a": 4.136, "c": 5.898}, "sites": [["In", "1a", 0, 0, 0], ["Ga", "1c", 0.5, 0.5, 0.5], ["As", "2g", 0, 0.5, 0.2702]], "relaxed_in": "r²SCAN+rVV10", "starting_structure": "a calculated one from the Materials Project"}, "ground_state": {"method": "r²SCAN+rVV10", "program": "our DFT code", "energy_above_hull_meV_per_atom": 23, "magnetic_order": "none"}, "notes_on_the_results": {"notes": ["Charges from +3 to −3 were calculated, in a supercell of 48 atoms whose images lie 11.0 Å apart. There, at one mean-value k-point, away from Γ, VASP relaxed 19 defect structures with PBEsol, and then, with r²SCAN+rVV10, the best at each charge that the defect held. A relaxation stops, often at its first step in the second functional, once it is predicted to gain under 4 meV more in the first or 8 meV in the second, and that gain is counted. One that runs out of steps may have up to 50 meV left. The size correction (after Kumagai and Oba) uses a static permittivity of 14.7 to 15.3 by axis. Across a direct gap of only 0.37 eV that permittivity may be too large, and so the correction too small.", "VASP then ran HSE06 on four of the defect's structures and on the perfect cell, with the atoms held. Those are the states that were stable in r²SCAN or might become so, and the hybrid hasn't tested any other charge. The valence-band top is the perfect cell's highest level, moved by r²SCAN's step from its k-point to the true top, and the gap of 0.7 eV is HSE06's by our DFT code.", "As the Fermi level rises through the gap, the defect's charge goes from +1 to 0. (+1/0) is shallow: no deeper state of its electron was found, and a hydrogen-like model with a calculated band mass of 0.058 free-electron masses binds it by under 0.01 eV. No negative state was found to be stable in the gap (though the crossing (+1/−1) lies only 0.23 eV inside the conduction band).", "Counting from the valence-band top, the study from r²SCAN+rVV10's energies, in the same gap, has (+1/0) shallow, under 0.01 eV from the conduction-band bottom by a hydrogen-like model.", "At a charge of +1, its 2 nearest Ga (at first 2.47 Å away) move about 0.5 Å outwards, and its 2 nearest In (at first 2.61 Å away) move about 0.5 Å inwards.", "With so narrow a gap in r²SCAN the bands are far from parabolic, so the band mass is rough, and so is a shallow level's depth.", "The remaining notes are on the crystal's structure and ground state.", "Another structure of this formula, one from Alexandria in space group I-42d, lies 15 meV per atom below the crystal.", "In r²SCAN+rVV10, a gap as narrow as this crystal's is often half the real one, or less."]}, "run_times": {"this_property": ["Our DFT code, r²SCAN single point, 2 runs (4 atoms): 5 s (96 k-points) and 10 s (392 k-points) on 4 vCPUs (AMD EPYC).", "Our DFT code, r²SCAN single point with band energies, 4 runs (4 atoms): from 6 s (216 k-points, bands at 3 k-points) to 14 s (216 k-points, bands at 138 k-points) on 4 vCPUs (AMD EPYC), summing to 34 s.", "Our DFT code, HSE06 single point with band energies (4 atoms, 245 k-points, bands at 1 k-point): 33 s on 16 vCPUs (AMD EPYC).", "Our DFT code, r²SCAN DFPT Γ-point phonons, permittivity and Born charges with their ground state (4 atoms, 392 k-points, further k-points of its own for the field's response): 38 s on 16 vCPUs (AMD EPYC).", "pydefect, finite-size charge corrections, 25 runs: 2 to 4 s each on 4 vCPUs (AMD EPYC), summing to 59 s.", "Its runs, timed or not, include those on the perfect crystal, and the semilocal search for the defect's structures."]}}